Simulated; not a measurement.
{"material": "Fm-3m Ca(111) on Pm-3m Cu₃Au(111)", "family": "joints between two conductors", "design": {"substrate": "Cu3Au", "film": "Ca", "fit": 1}, "method": "One abrupt interface between two stoichiometric slabs in vacuum, at 0 K, with the film strained to the substrate. Indices are on the axes of each space group's standard setting. Each crystal was relaxed beforehand in r²SCAN+rVV10 in VASP. The learned potential PET-MAD ranked its faces and endings, and with D3 chose the arrangement, and but for magnetic metals and some other magnets set the film's thinning and inner displacements and each slab's far face, which DFT holds as they are. r²SCAN+rVV10 in our DFT code (PAW, 480 eV, dipole correction) relaxed up to 6 Å on each side of the interface, and the same atoms of each slab alone, for up to three pairs of endings. The values are those of the pair with the highest work of separation less the cost of its two cuts, which is the potential's less what the bare slabs gain in DFT.", "check_against_measurements": {"summary": "The works were compared with published values for 30 pairs. The 6 pairs of solid elements, whose values rest on estimated surface energies, were 0.27 J/m² off (root mean square), but the 24 of a metal on a carbide, nitride or boride, mostly measured as liquid drops and then raised by 28% (the median by which the solid metals' calculated surface energies exceed their liquids' measured surface tensions), were 1.3 J/m² too high on average, and their differences hardly beat predicting none (1.15 against 1.26 J/m²). The work functions of 41 faces, nearly all of elements, were 0.31 eV off, and 0.11 eV too low on average. Works between other compounds, and the distance, are unchecked. About a fifth of the library was added after this comparison: most of its magnets, ordered alloys and semimetals, every crystal of over 24 atoms, and those with Pr, Nd or a noble gas.", "properties": {"work of separation": {"bar": "missed, with an error in a change of 1.18 J/m², against a bar of 0.45 and 1.44 for predicting no change", "least_change_taken_as_resolved": "1.45 J/m²"}, "contact potential": {"bar": "missed, with an error in a change of 0.41 eV, against a bar of 0.30 and 0.82 for predicting no change", "least_change_taken_as_resolved": "0.45 eV"}}}, "warnings": ["Nothing tests how far the two crystals would react in time, or whether this interface could be grown. Other faces, endings or oxygen contents can give very different values."], "substrate": {"formula": "Cu3Au", "space_group": "Pm-3m", "lattice_lengths_A": [3.726, 3.726, 3.726], "face": "(111)", "cells_in_the_ending": 1, "outer_planes_before_relaxing": "Cu₃Au, Cu₃Au at 2.2 Å", "on_the_relaxed_bare_face": "each element's outermost atom lies at a depth of 0.0 Å for Au and 0.1 Å for Cu", "bare_work_function_eV": 5.0}, "film": {"formula": "Ca", "space_group": "Fm-3m", "lattice_lengths_A": [5.555, 5.555, 5.555], "face": "(111)", "cells_in_the_ending": 1, "outer_planes_before_relaxing": "Ca, Ca at 3.2 Å", "note": "The lattice lengths are the unstrained crystal's, and the bare levels the strained film's.", "bare_work_function_eV": 3.07}, "fit": "7 cells of Ca(111) on 4 of Cu₃Au(111), with [12-3] along [10-1], in 96.2 Å² and 124 atoms; the film is strained by +1.4% and +1.4% in the plane and −0.3% along its normal", "values": {"work_of_separation_J_per_m2": 2.31, "shortest_distance_across_A": 2.75, "contact_potential_eV": -1.94}, "standard_errors": {}, "definitions": {"work_of_separation_J_per_m2": "The energy to part the interface into two relaxed slabs, with the film still strained.", "shortest_distance_across_A": "The shortest distance between an atom of the substrate and one of the film.", "contact_potential_eV": "The film's work function less the substrate's, on the bare faces that join."}, "search": ["the learned potential PET-MAD, with D3's dispersion, relaxed 32 placings, and has a work of separation of 2.28 J/m² for this one", "Cu₃Au ends, before relaxing and in one cell of its face, in Cu₃Au, Cu₃Au at 2.2 Å"], "other_endings": [], "bonding": "shortest distance across 2.75 Å (Ca–Au, the film's atom first); contacts within 1.17 times their covalent radii and 0.7 Å of both atoms' shortest: Ca–Au 7.3 per nm² at 2.75–3.08 Å, Ca–Cu 15.6 per nm² at 2.76–3.46 Å", "structure": {"cell_A": [[10.539, 0.0, 0.0], [-5.269, 9.127, 0.0], [0.0, 0.0, 35.84]], "symbols": "Cu Cu Cu Au Cu Cu Cu Au Cu Cu Cu Au Cu Cu Cu Au Cu Cu Cu Au Cu Cu Cu Au Cu Cu Cu Au Cu Cu Cu Au Cu Cu Cu Au Cu Cu Cu Au Cu Cu Cu Au Cu Cu Cu Au Cu Cu Cu Au Cu Cu Cu Au Cu Cu Cu Au Cu Cu Cu Au Cu Cu Cu Au Cu Cu Cu Au Cu Cu Cu Au Cu Cu Cu Au Cu Cu Cu Au Cu Cu Cu Au Cu Cu Cu Au Cu Cu Cu Au Ca Ca Ca Ca Ca Ca Ca Ca Ca Ca Ca Ca Ca Ca Ca Ca Ca Ca Ca Ca Ca Ca Ca Ca Ca Ca Ca Ca", "substrate_atoms": 96, "positions_from_the_learned_potential_A": [[-1.36, 3.83, 6.64], [0.0, 1.47, 6.64], [1.36, 3.83, 6.65], [2.64, 1.52, 6.53], [3.94, 0.77, 8.73], [2.64, 3.03, 8.73], [1.33, 0.77, 8.73], [0.0, 3.04, 8.75], [1.32, 2.28, 10.87], [0.0, 4.57, 10.87], [9.22, 2.28, 10.87], [-2.63, 4.56, 10.86], [-1.32, 3.8, 13.01], [-0.0, 1.52, 12.99], [1.32, 3.8, 12.99], [2.64, 1.53, 13.01], [3.97, 0.73, 15.19], [2.64, 3.09, 15.15], [1.34, 0.76, 15.13], [0.03, 3.03, 15.14], [1.43, 2.2, 17.32], [-0.05, 4.63, 17.19], [-1.27, 2.31, 17.33], [10.53, 0.01, 17.24], [-3.99, 8.4, 6.64], [-2.63, 6.03, 6.64], [-1.27, 8.39, 6.65], [0.0, 6.09, 6.53], [1.31, 5.33, 8.73], [0.0, 7.6, 8.73], [-1.3, 5.33, 8.73], [-2.63, 7.61, 8.75], [-1.31, 6.85, 10.87], [2.63, 0.0, 10.87], [6.58, 6.84, 10.87], [0.0, 0.0, 10.86], [-3.96, 8.37, 13.0], [-2.64, 6.09, 12.99], [-1.33, 8.36, 13.01], [-0.0, 6.08, 13.01], [1.36, 5.29, 15.12], [0.0, 7.66, 15.11], [-1.37, 5.29, 15.13], [-2.66, 7.6, 15.14], [-1.23, 6.83, 17.13], [-2.64, 9.08, 17.38], [6.48, 6.81, 17.35], [7.88, 4.57, 17.56], [3.91, 3.83, 6.64], [5.27, 1.47, 6.64], [6.63, 3.83, 6.65], [7.91, 1.52, 6.53], [9.21, 0.77, 8.73], [7.9, 3.03, 8.73], [6.6, 0.77, 8.73], [5.27, 3.04, 8.75], [6.59, 2.28, 10.87], [5.27, 4.57, 10.87], [3.95, 2.28, 10.87], [2.64, 4.56, 10.86], [3.94, 3.82, 12.99], [5.26, 1.5, 12.99], [6.6, 3.81, 12.99], [7.89, 1.53, 13.01], [9.22, 0.78, 15.12], [7.92, 3.06, 15.19], [6.55, 0.74, 15.16], [5.27, 3.04, 15.05], [6.55, 2.27, 17.2], [5.29, 4.58, 17.13], [3.93, 2.3, 17.17], [0.03, 9.1, 17.55], [1.27, 8.4, 6.64], [2.64, 6.03, 6.64], [4.0, 8.39, 6.65], [5.27, 6.09, 6.53], [6.57, 5.33, 8.73], [5.27, 7.6, 8.73], [3.97, 5.33, 8.73], [2.64, 7.61, 8.75], [3.95, 6.85, 10.87], [7.9, 0.0, 10.87], [1.31, 6.84, 10.87], [5.27, 0.0, 10.86], [1.32, 8.36, 13.0], [2.64, 6.09, 13.01], [3.95, 8.36, 13.0], [5.27, 6.08, 13.01], [6.63, 5.3, 15.15], [5.26, 7.59, 15.13], [3.92, 5.32, 15.16], [2.64, 7.63, 15.15], [3.93, 6.87, 17.35], [7.92, 0.15, 17.31], [1.24, 6.75, 17.16], [2.65, 4.56, 17.55], [7.63, 2.59, 29.31], [6.13, 6.93, 26.18], [6.88, 4.78, 22.97], [-2.11, 6.58, 19.71], [4.62, 5.2, 29.31], [8.39, 0.41, 26.18], [3.87, 7.35, 23.03], [-5.11, 9.08, 19.97], [3.87, 1.29, 29.31], [2.36, 5.63, 26.18], [3.11, 3.44, 22.98], [4.69, 5.19, 19.73], [1.61, 7.81, 29.31], [5.38, 3.02, 26.18], [6.15, 0.84, 22.98], [7.64, 2.51, 19.76], [0.86, 3.89, 29.31], [-0.65, 8.23, 26.18], [0.12, 6.06, 22.99], [1.71, 7.75, 19.69], [-5.17, 9.11, 29.31], [-1.4, 4.32, 26.18], [-0.65, 2.16, 23.03], [0.78, 3.83, 19.73], [-2.16, 6.5, 29.31], [1.61, 1.71, 26.18], [-2.87, 8.67, 23.04], [3.83, 1.32, 19.76]], "relaxed_positions_A": [[-1.36, 3.83, 6.64], [0.0, 1.47, 6.64], [1.36, 3.83, 6.65], [2.64, 1.52, 6.53], [3.94, 0.77, 8.73], [2.64, 3.03, 8.73], [1.33, 0.77, 8.73], [0.0, 3.04, 8.75], [1.32, 2.28, 10.87], [0.0, 4.57, 10.87], [9.22, 2.28, 10.87], [-2.63, 4.56, 10.86], [-1.31, 3.8, 13.02], [0.0, 1.53, 13.0], [1.32, 3.8, 13.0], [2.65, 1.53, 13.02], [3.95, 0.75, 15.19], [2.62, 3.09, 15.17], [1.34, 0.77, 15.14], [0.01, 3.04, 15.16], [1.39, 2.23, 17.32], [-0.07, 4.64, 17.21], [-1.29, 2.32, 17.34], [10.51, 0.02, 17.23], [-3.99, 8.4, 6.64], [-2.63, 6.03, 6.64], [-1.27, 8.39, 6.65], [0.0, 6.09, 6.53], [1.31, 5.33, 8.73], [0.0, 7.6, 8.73], [-1.3, 5.33, 8.73], [-2.63, 7.61, 8.75], [-1.31, 6.85, 10.87], [2.63, 0.0, 10.87], [6.58, 6.84, 10.87], [0.0, 0.0, 10.86], [-3.95, 8.37, 13.01], [-2.63, 6.09, 13.0], [-1.32, 8.37, 13.01], [0.0, 6.08, 13.01], [1.34, 5.31, 15.14], [-0.01, 7.66, 15.13], [-1.37, 5.31, 15.14], [-2.67, 7.61, 15.16], [-1.25, 6.84, 17.16], [-2.66, 9.1, 17.37], [6.47, 6.83, 17.35], [7.86, 4.59, 17.56], [3.91, 3.83, 6.64], [5.27, 1.47, 6.64], [6.63, 3.83, 6.65], [7.91, 1.52, 6.53], [9.21, 0.77, 8.73], [7.9, 3.03, 8.73], [6.6, 0.77, 8.73], [5.27, 3.04, 8.75], [6.59, 2.28, 10.87], [5.27, 4.57, 10.87], [3.95, 2.28, 10.87], [2.64, 4.56, 10.86], [3.94, 3.81, 12.99], [5.27, 1.5, 13.0], [6.6, 3.81, 12.99], [7.9, 1.53, 13.01], [9.2, 0.79, 15.12], [7.9, 3.07, 15.2], [6.54, 0.75, 15.17], [5.26, 3.05, 15.08], [6.54, 2.28, 17.21], [5.27, 4.6, 17.15], [3.91, 2.31, 17.19], [-0.0, 9.12, 17.54], [1.27, 8.4, 6.64], [2.64, 6.03, 6.64], [4.0, 8.39, 6.65], [5.27, 6.09, 6.53], [6.57, 5.33, 8.73], [5.27, 7.6, 8.73], [3.97, 5.33, 8.73], [2.64, 7.61, 8.75], [3.95, 6.85, 10.87], [7.9, 0.0, 10.87], [1.31, 6.84, 10.87], [5.27, 0.0, 10.86], [1.32, 8.37, 13.01], [2.64, 6.1, 13.01], [3.95, 8.37, 13.01], [5.28, 6.08, 13.01], [6.62, 5.31, 15.17], [5.25, 7.58, 15.14], [3.91, 5.34, 15.17], [2.63, 7.64, 15.17], [3.9, 6.89, 17.36], [7.9, 0.15, 17.3], [1.23, 6.77, 17.18], [2.63, 4.58, 17.53], [7.63, 2.58, 29.36], [6.13, 6.92, 26.24], [6.88, 4.75, 23.03], [-2.13, 6.57, 19.76], [4.62, 5.19, 29.36], [8.39, 0.4, 26.24], [3.86, 7.35, 23.06], [-5.12, 9.1, 19.97], [3.87, 1.28, 29.36], [2.37, 5.62, 26.24], [3.12, 3.44, 23.03], [4.66, 5.21, 19.77], [1.61, 7.8, 29.36], [5.38, 3.01, 26.24], [6.14, 0.83, 23.03], [7.63, 2.55, 19.79], [0.86, 3.89, 29.36], [-0.64, 8.23, 26.24], [0.1, 6.05, 23.04], [1.68, 7.77, 19.73], [-5.16, 9.1, 29.36], [-1.4, 4.31, 26.24], [-0.65, 2.15, 23.08], [0.79, 3.87, 19.78], [-2.15, 6.49, 29.36], [1.61, 1.71, 26.24], [-2.89, 8.65, 23.08], [3.84, 1.32, 19.8]], "largest_force_eV_per_A": 0.015}, "run_times": ["structure search with the learned potential PET-MAD and D3 (124 atoms): 219 s on 16 vCPUs (AMD EPYC).", "r²SCAN+rVV10 relaxation of a slab in our DFT code (124 atoms): 2,789 s on 16 vCPUs (Intel Xeon).", "r²SCAN+rVV10 single point of a slab in our DFT code, 2 runs (96 to 124 atoms): 148 to 435 s each on 16 vCPUs (AMD EPYC, Intel Xeon).", "r²SCAN+rVV10 relaxation of a slab in our DFT code (96 atoms): 143 s on 16 vCPUs (Intel Xeon).", "r²SCAN+rVV10 relaxation of a slab in our DFT code (28 atoms): 75 s on 16 vCPUs (Intel Xeon).", "r²SCAN+rVV10 single point of a slab in our DFT code (28 atoms): 73 s on 16 vCPUs (AMD EPYC)."]}